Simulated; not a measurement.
{"material": "amorphous Al₀.₅Sn₀.₅O₁.₅N₀.₁₇ on 4H-SiC", "family": "amorphous insulators on GaN and silicon carbide", "design": {"channel": "4H-SiC", "host": "Sn", "guest": "Al", "share": 0.5, "nitrogen": 0.1}, "what": "one periodic stack of amorphous Al₀.₅Sn₀.₅O₁.₅N₀.₁₇ and 4H-SiC(0001), with two interfaces", "formula": "Al20Sn20C120H24N8O70Si120", "method": "Quenched from the melt with the learned potential PET-MAD, and partly relaxed in r²SCAN with the channel's inner planes held. The barriers use this stack's line-up, HSE06 edges for the channel, and dielectric-dependent PBE0 edges for the vibrating glass. The channel is two mirrored halves, whose backs are capped with hydrogen and face each other across a gap.", "check_against_measurements": {"summary": "Barriers for holes were compared with 18 photoemission values from three groups, mostly of simple oxides on GaN. A change of insulator within one group's values was 0.63 eV off, against 1.03 eV for predicting no change, but among the metal oxides alone it was hardly better than predicting no change. Barriers for electrons failed the same check (1.6 eV off, no better than no change), and oxynitrides, the interface's own dipole and the other properties are unchecked.", "properties": {"barrier for holes": {"bar": "missed, with an error in a change of 0.63 eV, where 0.5 was allowed and predicting no change gives 1.03", "least_change_taken_as_resolved": "0.65 eV"}}, "failed": {"barrier for electrons": "an error in a change of 1.63 eV, against a bar of 0.50 and 1.60 for predicting no change"}}, "caveats": ["By our own rule, a cell is partly crystallised if its cations' strongest Bragg peak is over half a perfect crystal's. Glassy ones have 0.15 to 0.4 of it, and some lie between.", "The hybrid's gaps of these glasses can miss those of real films by about 2 eV either way. Silica's is 9.9 eV against a measured 8.9 (Afanas'ev and Stesmans, 2000), and MgO's barriers on GaN are 2.3 eV for holes and 0.1 for electrons, against a measured 1.2 and 2.8 (Supardan and colleagues, 2019)."], "caution": "Some of these results are doubtful; see the notes after them.", "against_photoemission": "This very pair wasn't compared. In the check's Al₂O₃ on 4H-SiC, the insulator's conduction edge over the channel's valence edge is 0.82 eV below one group's measured value, and the barrier for holes is 0.71 eV above one group's measured value. In the check's Al₂Hf₂O₇ on 4H-SiC, the insulator's conduction edge over the channel's valence edge is 0.24 eV below one group's measured value, and the barrier for holes is 1.01 eV above one group's measured value. Nitrogen moves the valence edge, and this design may miss by another amount.", "quench_ps": 13.8, "partly_crystallised": false, "strongest_bragg_peak_of_the_cations": 0.237, "barriers_ev": {"electrons": -1.62, "holes": 2.259}, "r2scan_gap_at_one_k_point_ev": 0.839, "largest_force_left_ev_angstrom": 0.085, "structure_from_learned_potential": {"lattice_angstrom": [[9.228, 5.328, 0.0], [-9.228, 5.328, 0.0], [0.0, 0.0, 44.955]], "sites_fractional": [["Si", 0.9998, 0.4971, 0.6086], ["Si", 0.1665, 0.8294, 0.6096], ["Si", 0.9993, 0.9966, 0.6086], ["Si", 0.1669, 0.3299, 0.608], ["Si", 0.3366, 0.6659, 0.609], ["Si", 0.33, 0.1644, 0.6095], ["Si", 0.4994, 0.4974, 0.61], ["Si", 0.6644, 0.8357, 0.613], ["Si", 0.5012, 0.9977, 0.6119], ["Si", 0.6657, 0.3309, 0.6091], ["Si", 0.8361, 0.6688, 0.6112], ["Si", 0.8375, 0.1691, 0.6104], ["C", 0.1682, 0.6635, 0.5954], ["C", 0.3349, 0.9997, 0.5965], ["C", 0.1656, 0.1637, 0.5946], ["C", 0.3348, 0.4985, 0.5955], ["C", 0.5006, 0.8331, 0.5958], ["C", 0.499, 0.3312, 0.5956], ["C", 0.6669, 0.6674, 0.5978], ["C", 0.8321, 0.9985, 0.5966], ["C", 0.6672, 0.1653, 0.5963], ["C", 0.833, 0.4998, 0.5962], ["C", 0.9997, 0.8312, 0.5949], ["C", 0.0026, 0.3339, 0.5944], ["Si", 0.1671, 0.6661, 0.5536], ["Si", 0.334, 0.0001, 0.5543], ["Si", 0.1663, 0.1658, 0.5532], ["Si", 0.3337, 0.5, 0.5535], ["Si", 0.5005, 0.8337, 0.5541], ["Si", 0.4998, 0.3328, 0.5537], ["Si", 0.6669, 0.6675, 0.5548], ["Si", 0.8324, 0.9993, 0.5544], ["Si", 0.6664, 0.166, 0.5542], ["Si", 0.8333, 0.5003, 0.5539], ["Si", 0.9996, 0.8328, 0.5536], ["Si", 0.0003, 0.3333, 0.5532], ["C", 0.1667, 0.5, 0.5397], ["C", 0.3333, 0.8333, 0.5397], ["C", 0.1667, 1.0, 0.5397], ["C", 0.3333, 0.3333, 0.5397], ["C", 0.5, 0.6667, 0.5397], ["C", 0.5, 0.1667, 0.5397], ["C", 0.6667, 0.5, 0.5397], ["C", 0.8333, 0.8333, 0.5397], ["C", 0.6667, 1.0, 0.5397], ["C", 0.8333, 0.3333, 0.5397], ["C", 0.0, 0.6667, 0.5397], ["C", 0.0, 0.1667, 0.5397], ["Si", 0.1667, 0.5, 0.4976], ["Si", 0.3333, 0.8333, 0.4976], ["Si", 0.1667, 1.0, 0.4976], ["Si", 0.3333, 0.3333, 0.4976], ["Si", 0.5, 0.6667, 0.4976], ["Si", 0.5, 0.1667, 0.4976], ["Si", 0.6667, 0.5, 0.4976], ["Si", 0.8333, 0.8333, 0.4976], ["Si", 0.6667, 1.0, 0.4976], ["Si", 0.8333, 0.3333, 0.4976], ["Si", 0.0, 0.6667, 0.4976], ["Si", 0.0, 0.1667, 0.4976], ["C", 0.1667, 0.6667, 0.4835], ["C", 0.3333, 0.0, 0.4835], ["C", 0.1667, 0.1667, 0.4835], ["C", 0.3333, 0.5, 0.4835], ["C", 0.5, 0.8333, 0.4835], ["C", 0.5, 0.3333, 0.4835], ["C", 0.6667, 0.6667, 0.4835], ["C", 0.8333, 0.0, 0.4835], ["C", 0.6667, 0.1667, 0.4835], ["C", 0.8333, 0.5, 0.4835], ["C", 0.0, 0.8333, 0.4835], ["C", 0.0, 0.3333, 0.4835], ["Si", 0.1667, 0.6667, 0.4416], ["Si", 0.3333, 0.0, 0.4416], ["Si", 0.1667, 0.1667, 0.4416], ["Si", 0.3333, 0.5, 0.4416], ["Si", 0.5, 0.8333, 0.4416], ["Si", 0.5, 0.3333, 0.4416], ["Si", 0.6667, 0.6667, 0.4416], ["Si", 0.8333, 0.0, 0.4416], ["Si", 0.6667, 0.1667, 0.4416], ["Si", 0.8333, 0.5, 0.4416], ["Si", 0.0, 0.8333, 0.4416], ["Si", 0.0, 0.3333, 0.4416], ["C", 1.0, 0.5, 0.4277], ["C", 0.1667, 0.8333, 0.4277], ["C", 0.0, 0.0, 0.4277], ["C", 0.1667, 0.3333, 0.4277], ["C", 0.3333, 0.6667, 0.4277], ["C", 0.3333, 0.1667, 0.4277], ["C", 0.5, 0.5, 0.4277], ["C", 0.6667, 0.8333, 0.4277], ["C", 0.5, 1.0, 0.4277], ["C", 0.6667, 0.3333, 0.4277], ["C", 0.8333, 0.6667, 0.4277], ["C", 0.8333, 0.1667, 0.4277], ["Si", 1.0, 0.5, 0.3856], ["Si", 0.1667, 0.8333, 0.3856], ["Si", 0.0, 0.0, 0.3856], ["Si", 0.1667, 0.3333, 0.3856], ["Si", 0.3333, 0.6667, 0.3856], ["Si", 0.3333, 0.1667, 0.3856], ["Si", 0.5, 0.5, 0.3856], ["Si", 0.6667, 0.8333, 0.3856], ["Si", 0.5, 1.0, 0.3856], ["Si", 0.6667, 0.3333, 0.3856], ["Si", 0.8333, 0.6667, 0.3856], ["Si", 0.8333, 0.1667, 0.3856], ["C", 0.1667, 0.6667, 0.3715], ["C", 0.3333, 0.0, 0.3715], ["C", 0.1667, 0.1667, 0.3715], ["C", 0.3333, 0.5, 0.3715], ["C", 0.5, 0.8333, 0.3715], ["C", 0.5, 0.3333, 0.3715], ["C", 0.6667, 0.6667, 0.3715], ["C", 0.8333, 0.0, 0.3715], ["C", 0.6667, 0.1667, 0.3715], ["C", 0.8333, 0.5, 0.3715], ["C", 0.0, 0.8333, 0.3715], ["C", 0.0, 0.3333, 0.3715], ["H", 0.1667, 0.6667, 0.3477], ["H", 0.3333, 0.0, 0.3477], ["H", 0.1667, 0.1667, 0.3477], ["H", 0.3333, 0.5, 0.3477], ["H", 0.5, 0.8333, 0.3477], ["H", 0.5, 0.3333, 0.3477], ["H", 0.6667, 0.6667, 0.3477], ["H", 0.8333, 0.0, 0.3477], ["H", 0.6667, 0.1667, 0.3477], ["H", 0.8333, 0.5, 0.3477], ["H", 0.0, 0.8333, 0.3477], ["H", 0.0, 0.3333, 0.3477], ["Si", 0.9983, 0.5028, 0.9994], ["Si", 0.1686, 0.8365, 0.9998], ["Si", 0.0003, 0.0021, 0.9984], ["Si", 0.1611, 0.338, 0.9988], ["Si", 0.3336, 0.6724, 0.0003], ["Si", 0.3318, 0.171, 0.9988], ["Si", 0.5016, 0.5057, 0.0001], ["Si", 0.6669, 0.8347, 0.9993], ["Si", 0.4977, 0.0029, 0.0008], ["Si", 0.6665, 0.3386, 0.9999], ["Si", 0.8341, 0.669, 0.0003], ["Si", 0.8297, 0.1696, 0.9981], ["C", 0.1659, 0.669, 0.0141], ["C", 0.3325, 0.0042, 0.0142], ["C", 0.1652, 0.1714, 0.0133], ["C", 0.3332, 0.5041, 0.0134], ["C", 0.5005, 0.8371, 0.0141], ["C", 0.4998, 0.3374, 0.0134], ["C", 0.667, 0.6694, 0.0144], ["C", 0.8332, 0.0034, 0.0126], ["C", 0.6643, 0.1704, 0.0138], ["C", 0.8324, 0.5013, 0.0143], ["C", 0.0012, 0.8358, 0.0136], ["C", 0.9959, 0.3351, 0.0136], ["Si", 0.1664, 0.6669, 0.0559], ["Si", 0.333, 0.0009, 0.0559], ["Si", 0.1662, 0.1675, 0.0552], ["Si", 0.3333, 0.5005, 0.0556], ["Si", 0.5002, 0.8339, 0.0559], ["Si", 0.4998, 0.3339, 0.0556], ["Si", 0.6666, 0.6671, 0.056], ["Si", 0.8337, 0.0009, 0.055], ["Si", 0.6665, 0.1676, 0.0558], ["Si", 0.8332, 0.4998, 0.056], ["Si", 0.0005, 0.834, 0.0556], ["Si", 0.9991, 0.3332, 0.0554], ["C", 0.1667, 0.5, 0.0699], ["C", 0.3333, 0.8333, 0.0699], ["C", 0.1667, 1.0, 0.0699], ["C", 0.3333, 0.3333, 0.0699], ["C", 0.5, 0.6667, 0.0699], ["C", 0.5, 0.1667, 0.0699], ["C", 0.6667, 0.5, 0.0699], ["C", 0.8333, 0.8333, 0.0699], ["C", 0.6667, 1.0, 0.0699], ["C", 0.8333, 0.3333, 0.0699], ["C", 0.0, 0.6667, 0.0699], ["C", 0.0, 0.1667, 0.0699], ["Si", 0.1667, 0.5, 0.112], ["Si", 0.3333, 0.8333, 0.112], ["Si", 0.1667, 1.0, 0.112], ["Si", 0.3333, 0.3333, 0.112], ["Si", 0.5, 0.6667, 0.112], ["Si", 0.5, 0.1667, 0.112], ["Si", 0.6667, 0.5, 0.112], ["Si", 0.8333, 0.8333, 0.112], ["Si", 0.6667, 1.0, 0.112], ["Si", 0.8333, 0.3333, 0.112], ["Si", 0.0, 0.6667, 0.112], ["Si", 0.0, 0.1667, 0.112], ["C", 0.1667, 0.6667, 0.126], ["C", 0.3333, 0.0, 0.126], ["C", 0.1667, 0.1667, 0.126], ["C", 0.3333, 0.5, 0.126], ["C", 0.5, 0.8333, 0.126], ["C", 0.5, 0.3333, 0.126], ["C", 0.6667, 0.6667, 0.126], ["C", 0.8333, 0.0, 0.126], ["C", 0.6667, 0.1667, 0.126], ["C", 0.8333, 0.5, 0.126], ["C", 0.0, 0.8333, 0.126], ["C", 0.0, 0.3333, 0.126], ["Si", 0.1667, 0.6667, 0.168], ["Si", 0.3333, 0.0, 0.168], ["Si", 0.1667, 0.1667, 0.168], ["Si", 0.3333, 0.5, 0.168], ["Si", 0.5, 0.8333, 0.168], ["Si", 0.5, 0.3333, 0.168], ["Si", 0.6667, 0.6667, 0.168], ["Si", 0.8333, 0.0, 0.168], ["Si", 0.6667, 0.1667, 0.168], ["Si", 0.8333, 0.5, 0.168], ["Si", 0.0, 0.8333, 0.168], ["Si", 0.0, 0.3333, 0.168], ["C", 1.0, 0.5, 0.1819], ["C", 0.1667, 0.8333, 0.1819], ["C", 0.0, 0.0, 0.1819], ["C", 0.1667, 0.3333, 0.1819], ["C", 0.3333, 0.6667, 0.1819], ["C", 0.3333, 0.1667, 0.1819], ["C", 0.5, 0.5, 0.1819], ["C", 0.6667, 0.8333, 0.1819], ["C", 0.5, 1.0, 0.1819], ["C", 0.6667, 0.3333, 0.1819], ["C", 0.8333, 0.6667, 0.1819], ["C", 0.8333, 0.1667, 0.1819], ["Si", 1.0, 0.5, 0.224], ["Si", 0.1667, 0.8333, 0.224], ["Si", 0.0, 0.0, 0.224], ["Si", 0.1667, 0.3333, 0.224], ["Si", 0.3333, 0.6667, 0.224], ["Si", 0.3333, 0.1667, 0.224], ["Si", 0.5, 0.5, 0.224], ["Si", 0.6667, 0.8333, 0.224], ["Si", 0.5, 1.0, 0.224], ["Si", 0.6667, 0.3333, 0.224], ["Si", 0.8333, 0.6667, 0.224], ["Si", 0.8333, 0.1667, 0.224], ["C", 0.1667, 0.6667, 0.2381], ["C", 0.3333, 0.0, 0.2381], ["C", 0.1667, 0.1667, 0.2381], ["C", 0.3333, 0.5, 0.2381], ["C", 0.5, 0.8333, 0.2381], ["C", 0.5, 0.3333, 0.2381], ["C", 0.6667, 0.6667, 0.2381], ["C", 0.8333, 0.0, 0.2381], ["C", 0.6667, 0.1667, 0.2381], ["C", 0.8333, 0.5, 0.2381], ["C", 0.0, 0.8333, 0.2381], ["C", 0.0, 0.3333, 0.2381], ["H", 0.1667, 0.6667, 0.2619], ["H", 0.3333, 0.0, 0.2619], ["H", 0.1667, 0.1667, 0.2619], ["H", 0.3333, 0.5, 0.2619], ["H", 0.5, 0.8333, 0.2619], ["H", 0.5, 0.3333, 0.2619], ["H", 0.6667, 0.6667, 0.2619], ["H", 0.8333, 0.0, 0.2619], ["H", 0.6667, 0.1667, 0.2619], ["H", 0.8333, 0.5, 0.2619], ["H", 0.0, 0.8333, 0.2619], ["H", 0.0, 0.3333, 0.2619], ["N", 0.1538, 0.8149, 0.6463], ["Sn", 0.5079, 0.3447, 0.7287], ["O", 0.3216, 0.9733, 0.9153], ["O", 0.8371, 0.5067, 0.9094], ["O", 0.1062, 0.1165, 0.8469], ["O", 0.896, 0.818, 0.783], ["O", 0.1718, 0.4934, 0.6868], ["O", 0.6547, 0.3385, 0.646], ["O", 0.4669, 0.176, 0.6978], ["O", 0.2055, 0.6997, 0.9152], ["O", 0.6551, 0.2865, 0.7446], ["O", 0.8336, 0.8059, 0.8533], ["O", 0.9384, 0.4517, 0.815], ["Al", 0.3551, 0.8472, 0.9387], ["O", 0.0076, 0.6615, 0.8654], ["Sn", 0.5417, 0.6976, 0.9315], ["O", 0.6148, 0.2772, 0.8058], ["O", 0.655, 0.841, 0.649], ["Al", 0.3424, 0.8197, 0.771], ["O", 0.5509, 0.5272, 0.7511], ["O", 0.6265, 0.1524, 0.9086], ["Sn", 0.1433, 0.508, 0.9359], ["O", 0.6821, 0.0406, 0.7107], ["O", 0.507, 0.9945, 0.6477], ["Sn", 0.4058, 0.1274, 0.7912], ["Sn", 0.817, 0.9874, 0.7748], ["Al", 0.0161, 0.8366, 0.666], ["O", 0.674, 0.6223, 0.9149], ["O", 0.8519, 0.6777, 0.6478], ["O", 0.8188, 0.246, 0.8585], ["O", 0.6386, 0.4496, 0.6935], ["Al", 0.7203, 0.0992, 0.8817], ["Al", 0.5778, 0.3938, 0.8301], ["O", 0.3245, 0.182, 0.6462], ["Al", 0.2196, 0.2665, 0.8209], ["O", 0.6415, 0.567, 0.8099], ["O", 0.282, 0.8963, 0.8631], ["Sn", 0.8202, 0.4619, 0.6774], ["O", 0.1466, 0.3412, 0.7985], ["Al", 0.0153, 0.3308, 0.6672], ["N", 0.3313, 0.1736, 0.9608], ["Sn", 0.6691, 0.7603, 0.8237], ["O", 0.805, 0.173, 0.9625], ["Al", 0.4942, 0.6633, 0.7472], ["O", 0.394, 0.2911, 0.813], ["O", 0.3538, 0.3369, 0.6942], ["Sn", 0.1362, 0.5185, 0.7954], ["Al", 0.6515, 0.1653, 0.9468], ["O", 0.8146, 0.9859, 0.8199], ["Sn", 0.5349, 0.879, 0.6811], ["O", 0.825, 0.0192, 0.8844], ["Sn", 0.376, 0.528, 0.6795], ["O", 0.3345, 0.6877, 0.9635], ["O", 0.8278, 0.6539, 0.9648], ["Sn", 0.7992, 0.3533, 0.7807], ["O", 0.1158, 0.8632, 0.743], ["O", 0.3426, 0.6627, 0.6461], ["N", 0.6401, 0.7815, 0.7755], ["O", 0.1479, 0.726, 0.7818], ["Al", 0.619, 0.1059, 0.7402], ["O", 0.9973, 0.5103, 0.9633], ["O", 0.3364, 0.6514, 0.767], ["O", 0.4216, 0.9258, 0.8033], ["Sn", 0.8956, 0.4441, 0.8668], ["Al", 0.8817, 0.1561, 0.7115], ["O", 0.2974, 0.3698, 0.8553], ["Al", 0.1482, 0.1503, 0.6693], ["O", 0.9925, 0.4831, 0.6459], ["O", 0.5059, 0.5072, 0.9627], ["O", 0.8618, 0.1947, 0.6452], ["O", 0.0149, 0.9926, 0.645], ["Al", 0.1511, 0.7908, 0.8899], ["O", 0.2367, 0.6178, 0.8363], ["O", 0.4854, 0.4768, 0.6466], ["Sn", 0.1832, 0.6843, 0.6742], ["O", 0.1634, 0.3175, 0.6446], ["Al", 0.738, 0.5152, 0.9401], ["O", 0.0313, 0.8485, 0.9047], ["O", 0.1306, 0.9959, 0.6907], ["O", 0.1912, 0.8475, 0.9635], ["O", 0.7178, 0.4789, 0.8572], ["Sn", 0.2757, 0.5261, 0.8729], ["Al", 0.9161, 0.0061, 0.8545], ["Sn", 0.3166, 0.336, 0.94], ["O", 0.3493, 0.1761, 0.7509], ["O", 0.4363, 0.9895, 0.7514], ["Al", 0.4864, 0.3122, 0.668], ["O", 0.4943, 0.841, 0.9157], ["Al", 0.2593, 0.1996, 0.8729], ["O", 0.7401, 0.1356, 0.7708], ["Sn", 0.0102, 0.6373, 0.7401], ["O", 0.0026, 0.9921, 0.9626], ["O", 0.8221, 0.5564, 0.763], ["Sn", 0.2906, 0.9972, 0.7148], ["Sn", 0.1598, 0.9972, 0.9377], ["O", 0.4225, 0.2022, 0.8688], ["O", 0.5038, 0.7189, 0.8503], ["N", 0.9863, 0.6529, 0.6956], ["Sn", 0.4049, 0.8366, 0.8425], ["O", 0.0028, 0.4546, 0.7572], ["N", 0.1573, 0.3516, 0.9609], ["Sn", 0.8355, 0.674, 0.8849], ["O", 0.6683, 0.3395, 0.9615], ["O", 0.5545, 0.0152, 0.8615], ["Al", 0.4491, 0.0673, 0.8854], ["O", 0.6637, 0.8252, 0.9637], ["O", 0.0729, 0.4392, 0.8906], ["Al", 0.0787, 0.8651, 0.7818], ["O", 0.9355, 0.0871, 0.7414], ["N", 0.3504, 0.519, 0.9143], ["O", 0.8825, 0.3238, 0.6963], ["N", 0.5058, 0.6964, 0.7063], ["O", 0.1976, 0.1727, 0.9091], ["N", 0.3334, 0.8352, 0.7023], ["Al", 0.7217, 0.6439, 0.7737], ["O", 0.4988, 0.0072, 0.9637], ["O", 0.1999, 0.0129, 0.8013], ["O", 0.0262, 0.1911, 0.6884]]}, "structure_after_r2scan": {"lattice_angstrom": [[9.228, 5.328, 0.0], [-9.228, 5.328, 0.0], [0.0, 0.0, 44.955]], "sites_fractional": [["Si", 0.0001, 0.4963, 0.6082], ["Si", 0.1676, 0.8299, 0.6096], ["Si", 0.9998, 0.9966, 0.6084], ["Si", 0.1677, 0.3299, 0.6079], ["Si", 0.3372, 0.6658, 0.6087], ["Si", 0.3305, 0.1641, 0.6094], ["Si", 0.5002, 0.4972, 0.6098], ["Si", 0.6653, 0.8352, 0.6126], ["Si", 0.5021, 0.9976, 0.6117], ["Si", 0.6657, 0.3301, 0.6087], ["Si", 0.8363, 0.6679, 0.611], ["Si", 0.838, 0.1688, 0.6104], ["C", 0.1684, 0.6633, 0.5956], ["C", 0.3354, 0.9996, 0.5967], ["C", 0.1661, 0.1638, 0.5947], ["C", 0.3353, 0.4983, 0.5957], ["C", 0.5011, 0.8328, 0.5959], ["C", 0.4994, 0.3308, 0.5957], ["C", 0.6675, 0.6669, 0.5979], ["C", 0.8327, 0.9984, 0.5967], ["C", 0.6679, 0.1649, 0.5965], ["C", 0.8334, 0.4992, 0.5964], ["C", 0.0002, 0.831, 0.5951], ["C", 0.003, 0.3333, 0.5946], ["Si", 0.1672, 0.666, 0.5535], ["Si", 0.334, 0.0001, 0.5542], ["Si", 0.1663, 0.1658, 0.5531], ["Si", 0.3338, 0.5, 0.5535], ["Si", 0.5005, 0.8336, 0.554], ["Si", 0.4997, 0.3326, 0.5535], ["Si", 0.667, 0.6673, 0.5546], ["Si", 0.8325, 0.9993, 0.5543], ["Si", 0.6665, 0.1658, 0.5541], ["Si", 0.8333, 0.5001, 0.5538], ["Si", 0.9997, 0.8327, 0.5535], ["Si", 0.0005, 0.3333, 0.5532], ["C", 0.1667, 0.5, 0.5397], ["C", 0.3333, 0.8333, 0.5397], ["C", 0.1667, 1.0, 0.5397], ["C", 0.3333, 0.3333, 0.5397], ["C", 0.5, 0.6667, 0.5397], ["C", 0.5, 0.1667, 0.5397], ["C", 0.6667, 0.5, 0.5397], ["C", 0.8333, 0.8333, 0.5397], ["C", 0.6667, 1.0, 0.5397], ["C", 0.8333, 0.3333, 0.5397], ["C", 0.0, 0.6667, 0.5397], ["C", 0.0, 0.1667, 0.5397], ["Si", 0.1667, 0.5, 0.4976], ["Si", 0.3333, 0.8333, 0.4976], ["Si", 0.1667, 1.0, 0.4976], ["Si", 0.3333, 0.3333, 0.4976], ["Si", 0.5, 0.6667, 0.4976], ["Si", 0.5, 0.1667, 0.4976], ["Si", 0.6667, 0.5, 0.4976], ["Si", 0.8333, 0.8333, 0.4976], ["Si", 0.6667, 1.0, 0.4976], ["Si", 0.8333, 0.3333, 0.4976], ["Si", 0.0, 0.6667, 0.4976], ["Si", 0.0, 0.1667, 0.4976], ["C", 0.1667, 0.6667, 0.4835], ["C", 0.3333, 0.0, 0.4835], ["C", 0.1667, 0.1667, 0.4835], ["C", 0.3333, 0.5, 0.4835], ["C", 0.5, 0.8333, 0.4835], ["C", 0.5, 0.3333, 0.4835], ["C", 0.6667, 0.6667, 0.4835], ["C", 0.8333, 0.0, 0.4835], ["C", 0.6667, 0.1667, 0.4835], ["C", 0.8333, 0.5, 0.4835], ["C", 0.0, 0.8333, 0.4835], ["C", 0.0, 0.3333, 0.4835], ["Si", 0.1667, 0.6667, 0.4416], ["Si", 0.3333, 0.0, 0.4416], ["Si", 0.1667, 0.1667, 0.4416], ["Si", 0.3333, 0.5, 0.4416], ["Si", 0.5, 0.8333, 0.4416], ["Si", 0.5, 0.3333, 0.4416], ["Si", 0.6667, 0.6667, 0.4416], ["Si", 0.8333, 0.0, 0.4416], ["Si", 0.6667, 0.1667, 0.4416], ["Si", 0.8333, 0.5, 0.4416], ["Si", 0.0, 0.8333, 0.4416], ["Si", 0.0, 0.3333, 0.4416], ["C", 1.0, 0.5, 0.4277], ["C", 0.1667, 0.8333, 0.4277], ["C", 0.0, 0.0, 0.4277], ["C", 0.1667, 0.3333, 0.4277], ["C", 0.3333, 0.6667, 0.4277], ["C", 0.3333, 0.1667, 0.4277], ["C", 0.5, 0.5, 0.4277], ["C", 0.6667, 0.8333, 0.4277], ["C", 0.5, 1.0, 0.4277], ["C", 0.6667, 0.3333, 0.4277], ["C", 0.8333, 0.6667, 0.4277], ["C", 0.8333, 0.1667, 0.4277], ["Si", 1.0, 0.5, 0.3856], ["Si", 0.1667, 0.8333, 0.3856], ["Si", 0.0, 0.0, 0.3856], ["Si", 0.1667, 0.3333, 0.3856], ["Si", 0.3333, 0.6667, 0.3856], ["Si", 0.3333, 0.1667, 0.3856], ["Si", 0.5, 0.5, 0.3856], ["Si", 0.6667, 0.8333, 0.3856], ["Si", 0.5, 1.0, 0.3856], ["Si", 0.6667, 0.3333, 0.3856], ["Si", 0.8333, 0.6667, 0.3856], ["Si", 0.8333, 0.1667, 0.3856], ["C", 0.1667, 0.6667, 0.3715], ["C", 0.3333, 0.0, 0.3715], ["C", 0.1667, 0.1667, 0.3715], ["C", 0.3333, 0.5, 0.3715], ["C", 0.5, 0.8333, 0.3715], ["C", 0.5, 0.3333, 0.3715], ["C", 0.6667, 0.6667, 0.3715], ["C", 0.8333, 0.0, 0.3715], ["C", 0.6667, 0.1667, 0.3715], ["C", 0.8333, 0.5, 0.3715], ["C", 0.0, 0.8333, 0.3715], ["C", 0.0, 0.3333, 0.3715], ["H", 0.1667, 0.6667, 0.3477], ["H", 0.3333, 0.0, 0.3477], ["H", 0.1667, 0.1667, 0.3477], ["H", 0.3333, 0.5, 0.3477], ["H", 0.5, 0.8333, 0.3477], ["H", 0.5, 0.3333, 0.3477], ["H", 0.6667, 0.6667, 0.3477], ["H", 0.8333, 0.0, 0.3477], ["H", 0.6667, 0.1667, 0.3477], ["H", 0.8333, 0.5, 0.3477], ["H", 0.0, 0.8333, 0.3477], ["H", 0.0, 0.3333, 0.3477], ["Si", 0.9975, 0.5006, 0.9998], ["Si", 0.168, 0.8338, 0.0001], ["Si", 0.9996, 0.9996, 0.9986], ["Si", 0.1604, 0.3355, 0.9994], ["Si", 0.3328, 0.6698, 0.0008], ["Si", 0.3314, 0.1683, 0.9992], ["Si", 0.5006, 0.5037, 0.0005], ["Si", 0.6667, 0.8328, 0.9995], ["Si", 0.4969, 0.9998, 0.001], ["Si", 0.6658, 0.3362, 0.0003], ["Si", 0.8331, 0.6667, 0.0004], ["Si", 0.8295, 0.1674, 0.9984], ["C", 0.1653, 0.6667, 0.0141], ["C", 0.3321, 0.0018, 0.0142], ["C", 0.1647, 0.1689, 0.0133], ["C", 0.3322, 0.5018, 0.0136], ["C", 0.5002, 0.8348, 0.014], ["C", 0.4992, 0.3355, 0.0133], ["C", 0.6667, 0.6677, 0.0143], ["C", 0.8331, 0.0016, 0.0125], ["C", 0.6635, 0.168, 0.0136], ["C", 0.8318, 0.4995, 0.0142], ["C", 0.0005, 0.8336, 0.0135], ["C", 0.9953, 0.3332, 0.0137], ["Si", 0.1662, 0.6666, 0.056], ["Si", 0.3329, 0.0005, 0.056], ["Si", 0.166, 0.167, 0.0554], ["Si", 0.3332, 0.5003, 0.0558], ["Si", 0.5001, 0.8335, 0.056], ["Si", 0.4998, 0.3335, 0.0558], ["Si", 0.6666, 0.6668, 0.056], ["Si", 0.8337, 0.0005, 0.0552], ["Si", 0.6662, 0.1671, 0.0559], ["Si", 0.833, 0.4994, 0.0561], ["Si", 0.0002, 0.8334, 0.0556], ["Si", 0.9989, 0.3327, 0.0556], ["C", 0.1667, 0.5, 0.0699], ["C", 0.3333, 0.8333, 0.0699], ["C", 0.1667, 1.0, 0.0699], ["C", 0.3333, 0.3333, 0.0699], ["C", 0.5, 0.6667, 0.0699], ["C", 0.5, 0.1667, 0.0699], ["C", 0.6667, 0.5, 0.0699], ["C", 0.8333, 0.8333, 0.0699], ["C", 0.6667, 1.0, 0.0699], ["C", 0.8333, 0.3333, 0.0699], ["C", 0.0, 0.6667, 0.0699], ["C", 0.0, 0.1667, 0.0699], ["Si", 0.1667, 0.5, 0.112], ["Si", 0.3333, 0.8333, 0.112], ["Si", 0.1667, 1.0, 0.112], ["Si", 0.3333, 0.3333, 0.112], ["Si", 0.5, 0.6667, 0.112], ["Si", 0.5, 0.1667, 0.112], ["Si", 0.6667, 0.5, 0.112], ["Si", 0.8333, 0.8333, 0.112], ["Si", 0.6667, 1.0, 0.112], ["Si", 0.8333, 0.3333, 0.112], ["Si", 0.0, 0.6667, 0.112], ["Si", 0.0, 0.1667, 0.112], ["C", 0.1667, 0.6667, 0.126], ["C", 0.3333, 0.0, 0.126], ["C", 0.1667, 0.1667, 0.126], ["C", 0.3333, 0.5, 0.126], ["C", 0.5, 0.8333, 0.126], ["C", 0.5, 0.3333, 0.126], ["C", 0.6667, 0.6667, 0.126], ["C", 0.8333, 0.0, 0.126], ["C", 0.6667, 0.1667, 0.126], ["C", 0.8333, 0.5, 0.126], ["C", 0.0, 0.8333, 0.126], ["C", 0.0, 0.3333, 0.126], ["Si", 0.1667, 0.6667, 0.168], ["Si", 0.3333, 0.0, 0.168], ["Si", 0.1667, 0.1667, 0.168], ["Si", 0.3333, 0.5, 0.168], ["Si", 0.5, 0.8333, 0.168], ["Si", 0.5, 0.3333, 0.168], ["Si", 0.6667, 0.6667, 0.168], ["Si", 0.8333, 0.0, 0.168], ["Si", 0.6667, 0.1667, 0.168], ["Si", 0.8333, 0.5, 0.168], ["Si", 0.0, 0.8333, 0.168], ["Si", 0.0, 0.3333, 0.168], ["C", 1.0, 0.5, 0.1819], ["C", 0.1667, 0.8333, 0.1819], ["C", 0.0, 0.0, 0.1819], ["C", 0.1667, 0.3333, 0.1819], ["C", 0.3333, 0.6667, 0.1819], ["C", 0.3333, 0.1667, 0.1819], ["C", 0.5, 0.5, 0.1819], ["C", 0.6667, 0.8333, 0.1819], ["C", 0.5, 1.0, 0.1819], ["C", 0.6667, 0.3333, 0.1819], ["C", 0.8333, 0.6667, 0.1819], ["C", 0.8333, 0.1667, 0.1819], ["Si", 1.0, 0.5, 0.224], ["Si", 0.1667, 0.8333, 0.224], ["Si", 0.0, 0.0, 0.224], ["Si", 0.1667, 0.3333, 0.224], ["Si", 0.3333, 0.6667, 0.224], ["Si", 0.3333, 0.1667, 0.224], ["Si", 0.5, 0.5, 0.224], ["Si", 0.6667, 0.8333, 0.224], ["Si", 0.5, 1.0, 0.224], ["Si", 0.6667, 0.3333, 0.224], ["Si", 0.8333, 0.6667, 0.224], ["Si", 0.8333, 0.1667, 0.224], ["C", 0.1667, 0.6667, 0.2381], ["C", 0.3333, 0.0, 0.2381], ["C", 0.1667, 0.1667, 0.2381], ["C", 0.3333, 0.5, 0.2381], ["C", 0.5, 0.8333, 0.2381], ["C", 0.5, 0.3333, 0.2381], ["C", 0.6667, 0.6667, 0.2381], ["C", 0.8333, 0.0, 0.2381], ["C", 0.6667, 0.1667, 0.2381], ["C", 0.8333, 0.5, 0.2381], ["C", 0.0, 0.8333, 0.2381], ["C", 0.0, 0.3333, 0.2381], ["H", 0.1667, 0.6667, 0.2619], ["H", 0.3333, 0.0, 0.2619], ["H", 0.1667, 0.1667, 0.2619], ["H", 0.3333, 0.5, 0.2619], ["H", 0.5, 0.8333, 0.2619], ["H", 0.5, 0.3333, 0.2619], ["H", 0.6667, 0.6667, 0.2619], ["H", 0.8333, 0.0, 0.2619], ["H", 0.6667, 0.1667, 0.2619], ["H", 0.8333, 0.5, 0.2619], ["H", 0.0, 0.8333, 0.2619], ["H", 0.0, 0.3333, 0.2619], ["N", 0.1554, 0.8158, 0.6467], ["Sn", 0.5083, 0.3421, 0.7283], ["O", 0.3195, 0.9641, 0.9151], ["O", 0.8399, 0.5014, 0.9094], ["O", 0.1101, 0.1118, 0.8467], ["O", 0.8997, 0.8128, 0.7823], ["O", 0.1722, 0.4921, 0.6874], ["O", 0.6543, 0.3367, 0.646], ["O", 0.4671, 0.1734, 0.6977], ["O", 0.2051, 0.6926, 0.9152], ["O", 0.6535, 0.2823, 0.7449], ["O", 0.8349, 0.802, 0.8533], ["O", 0.9405, 0.4447, 0.8147], ["Al", 0.356, 0.8408, 0.939], ["O", 0.0093, 0.6575, 0.8657], ["Sn", 0.5417, 0.689, 0.9327], ["O", 0.6182, 0.2743, 0.8056], ["O", 0.6563, 0.8391, 0.6489], ["Al", 0.3425, 0.8173, 0.7711], ["O", 0.5542, 0.5253, 0.7507], ["O", 0.6263, 0.1448, 0.909], ["Sn", 0.1431, 0.5039, 0.937], ["O", 0.6823, 0.0365, 0.7106], ["O", 0.5068, 0.9939, 0.6479], ["Sn", 0.4095, 0.1254, 0.7906], ["Sn", 0.8194, 0.9845, 0.774], ["Al", 0.0159, 0.837, 0.6653], ["O", 0.6753, 0.6155, 0.915], ["O", 0.8531, 0.6756, 0.648], ["O", 0.8152, 0.2435, 0.8586], ["O", 0.6407, 0.4466, 0.6936], ["Al", 0.7222, 0.0954, 0.8818], ["Al", 0.583, 0.3923, 0.8296], ["O", 0.3244, 0.1811, 0.6464], ["Al", 0.2243, 0.2647, 0.8214], ["O", 0.6463, 0.5643, 0.8093], ["O", 0.284, 0.8893, 0.863], ["Sn", 0.8216, 0.4618, 0.6761], ["O", 0.1528, 0.3415, 0.799], ["Al", 0.016, 0.3293, 0.6671], ["N", 0.3313, 0.1685, 0.9608], ["Sn", 0.6752, 0.7582, 0.8228], ["O", 0.8057, 0.1702, 0.9627], ["Al", 0.4961, 0.6604, 0.7466], ["O", 0.398, 0.2876, 0.8135], ["O", 0.3555, 0.3361, 0.6944], ["Sn", 0.139, 0.5164, 0.7957], ["Al", 0.6517, 0.1606, 0.9474], ["O", 0.8216, 0.9832, 0.819], ["Sn", 0.5352, 0.8753, 0.6802], ["O", 0.8309, 0.0201, 0.8836], ["Sn", 0.3746, 0.5246, 0.6787], ["O", 0.3332, 0.682, 0.9636], ["O", 0.8272, 0.6507, 0.9648], ["Sn", 0.8019, 0.3494, 0.7804], ["O", 0.123, 0.8556, 0.7432], ["O", 0.3433, 0.6627, 0.6463], ["N", 0.6446, 0.7779, 0.7749], ["O", 0.1499, 0.7203, 0.7831], ["Al", 0.6192, 0.1031, 0.7397], ["O", 0.9946, 0.5053, 0.9634], ["O", 0.3409, 0.6509, 0.7673], ["O", 0.4248, 0.9231, 0.8033], ["Sn", 0.8968, 0.4408, 0.8677], ["Al", 0.8817, 0.1549, 0.711], ["O", 0.2979, 0.3646, 0.8559], ["Al", 0.1494, 0.1493, 0.669], ["O", 0.9943, 0.4824, 0.646], ["O", 0.502, 0.5045, 0.9629], ["O", 0.8625, 0.194, 0.6454], ["O", 0.0162, 0.9927, 0.645], ["Al", 0.1542, 0.7878, 0.8903], ["O", 0.2395, 0.6126, 0.837], ["O", 0.4867, 0.476, 0.6468], ["Sn", 0.1835, 0.6823, 0.6735], ["O", 0.1655, 0.3192, 0.6449], ["Al", 0.7448, 0.5102, 0.9405], ["O", 0.032, 0.8438, 0.9048], ["O", 0.129, 0.9935, 0.6911], ["O", 0.1913, 0.8431, 0.9635], ["O", 0.719, 0.4759, 0.8573], ["Sn", 0.2737, 0.5187, 0.8738], ["Al", 0.9202, 0.0022, 0.8541], ["Sn", 0.3137, 0.3292, 0.9407], ["O", 0.3508, 0.1757, 0.7509], ["O", 0.4376, 0.9869, 0.7514], ["Al", 0.4877, 0.3116, 0.6675], ["O", 0.4927, 0.83, 0.9155], ["Al", 0.261, 0.1939, 0.8734], ["O", 0.7418, 0.1326, 0.7703], ["Sn", 0.0124, 0.6299, 0.7392], ["O", 0.0035, 0.9902, 0.9625], ["O", 0.8263, 0.5523, 0.763], ["Sn", 0.291, 0.9932, 0.7138], ["Sn", 0.1596, 0.9918, 0.9383], ["O", 0.423, 0.195, 0.8697], ["O", 0.5103, 0.7177, 0.8487], ["N", 0.9866, 0.6489, 0.6955], ["Sn", 0.408, 0.8322, 0.8423], ["O", 0.0075, 0.4513, 0.7572], ["N", 0.1558, 0.3469, 0.9611], ["Sn", 0.8372, 0.6705, 0.8852], ["O", 0.6677, 0.3354, 0.9614], ["O", 0.5561, 0.0092, 0.8619], ["Al", 0.4504, 0.0603, 0.8859], ["O", 0.664, 0.8235, 0.9636], ["O", 0.0715, 0.4319, 0.891], ["Al", 0.0816, 0.8578, 0.7818], ["O", 0.938, 0.087, 0.741], ["N", 0.3505, 0.5123, 0.9147], ["O", 0.8822, 0.3221, 0.6965], ["N", 0.5047, 0.6931, 0.7058], ["O", 0.1969, 0.1663, 0.9093], ["N", 0.3349, 0.8323, 0.7022], ["Al", 0.7251, 0.6403, 0.773], ["O", 0.498, 0.0019, 0.9636], ["O", 0.2043, 0.0076, 0.8006], ["O", 0.0273, 0.1896, 0.6885]]}, "definitions": "The barrier for holes is the channel's valence edge less the insulator's, and that for electrons is the insulator's conduction edge less the channel's. By our own rule, the glass's valence edge passes over one filled level for every 20 anions, which in oxides usually puts it 0.2 to 0.7 eV under the highest, and with nitrogen can put it further. Its conduction edge passes over up to as many empty levels that are spread over fewer than ten atoms.", "notes_on_the_results": {"known_limit": "Against 12 measured cases on GaN and SiC, ten of this method's conduction edges were within about 0.8 eV, as often high as low. MgO's was about 3 eV too low, and that of an oxide of Al and Ti 1.5 eV too high. So a change in the barrier for electrons between insulators was no better than predicting none. "}, "run_times": ["r²SCAN and HSE06 on the channel's crystal (8 atoms): 8 s on 16 vCPUs (Intel Xeon).", "melt, quench and vibrations of the glass with PET-MAD, 6 runs (117 atoms): 1,388 to 1,760 s each on 4 vCPUs (AMD EPYC, Intel Xeon).", "r²SCAN relaxation of the glass in the DFT code, 6 runs (117 atoms): 97 to 1,505 s each on 16 vCPUs (AMD EPYC, Intel Xeon).", "levels of the glass in the DFT code, once with HSE06 and twice with dielectric-dependent PBE0, 6 runs (117 atoms): 240 to 433 s each on 16 vCPUs (AMD EPYC).", "melt and quench of the insulator on the channel with PET-MAD, 10 runs (286 atoms): 706 to 1,508 s each on 16 vCPUs (AMD EPYC, Intel Xeon).", "r²SCAN relaxation of the stack in the DFT code, 10 runs (382 atoms): 201 to 907 s each on 16 vCPUs (AMD EPYC, Intel Xeon)."]}